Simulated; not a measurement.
{"formula": "Sr3V2O8", "space_group": "R-3m", "property": "band gap under pressure", "method": {"name": "r²SCAN, from cells of slightly less and more volume with the shape and atoms relaxed, at 0 K", "program": "dft", "known_error": "In our tests of r²SCAN on nine mostly stiff crystals without moments, the gap's dE/d ln V was on average 1.0 eV from the measured one and its dE/dP 7 meV per GPa, though a soft crystal's error per GPa can be many times that."}, "notes": ["The remaining notes are on the crystal's structure and ground state.", "In our tests on thirteen oxides of pentavalent V, the gap in r²SCAN was from 13% narrower than the measured one to 30% wider, and more often wider."], "values": {"gap_slope_with_pressure_meV_per_GPa": 14.8, "gap_slope_with_log_volume_eV": -1.3, "least_direct_gap_slope_with_log_volume_eV": -1.19, "hydrostatic_bulk_modulus_GPa": 87.8}, "structure": {"cell": {"a": 5.609, "c": 20.119}, "sites": [["Sr", "3a", 0, 0, 0], ["Sr", "6c", 0, 0, 0.202], ["V", "6c", 0, 0, 0.4061], ["O", "6c", 0, 0, 0.322], ["O", "18h", 0.1659, 0.8341, 0.5652]], "relaxed_in": "r²SCAN", "starting_structure": "a measured one from the Crystallography Open Database"}, "ground_state": {"method": "r²SCAN", "program": "dft", "energy_above_hull_meV_per_atom": 0, "band_gap_eV": 4.1, "magnetic_order": "none"}, "notes_on_the_results": {"notes": ["With 2% less and more volume (steps of 0.02 in ln V), and the shape and atoms relaxed, the pressure changes by +1.83 and −1.68 GPa, which is a bulk modulus of 87.8 GPa. Each 1% of volume changes a by 0.43% and c by 0.13%.", "The r²SCAN gap changes by +26 meV when squeezed and by −26 meV when stretched, so dE/d ln V is −1.30 eV and dE/dP is 14.8 meV per GPa.", "The least direct gap changes by +23 meV when squeezed and by −24 meV when stretched, so its dE/d ln V is −1.19 eV and its dE/dP is 13.6 meV per GPa."]}, "run_times": {"this_property": ["r²SCAN relaxation in a fixed cell, 5 runs (13 atoms, 245 k-points): from 5 s (1 step) to 34 s (6 steps) on 16 vCPUs, summing to 75 s.", "r²SCAN single point with band energies, 3 runs (13 atoms, 4×4×4 k-mesh): from 10 s (bands at 22 k-points) to 12 s (bands at 29 k-points) on 4 vCPUs (Intel Xeon), summing to 34 s.", "Together these used 22 vCPU-minutes."]}}